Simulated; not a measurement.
{"formula": "Ni2MnGa", "space_group": "Fm-3m", "property": "relaxed structure and ground state", "method": {"name": "BLYP", "program": "dft", "in_general": "The crystal is relaxed with density functional theory in a plane-wave PAW code, using BLYP, a GGA functional, with spin. DFT starts from a learned potential's guess (PET-MAD or PET-OMat) where that lies near the starting structure, and from the starting structure too where the guess goes far. A few collinear magnetic orders are tried wherever a moment survives, and the relaxation keeps the starting symmetry unless such an order lowers it. All this is at 0 K, for perfectly ordered crystals, without zero-point energy, spin–orbit coupling, a Hubbard U or long-range dispersion forces."}, "structure": {"cell": {"a": 5.899}, "sites": [["Ni", "8c", 0.25, 0.25, 0.25], ["Mn", "4a", 0, 0, 0], ["Ga", "4b", 0.5, 0.5, 0.5]], "relaxed_in": "BLYP", "starting_structure": "a calculated one from the Materials Project", "before_relaxation": {"space_group": "Fm-3m", "cell": {"a": 5.768}, "sites": [["Ni", "8c", 0.25, 0.25, 0.25], ["Mn", "4a", 0, 0, 0], ["Ga", "4b", 0.5, 0.5, 0.5]]}}, "values": {"volume_Å3_per_atom": 12.83, "density_g_per_cm3": 7.83, "formation_energy_eV_per_atom": -0.197, "band_gap_eV": 0.0, "magnetic_order": "ferromagnetic", "net_spin_moment_μB_per_formula_unit": 4.11, "largest_atomic_spin_moment_μB": 3.36}, "notes_on_the_results": {"notes": ["Relaxed Ni₂MnGa: space group Fm-3m, 4 atoms in the primitive cell, 12.83 Å³ per atom, 7.83 g/cm³", "Neighbours: Ni has 4 Mn at 2.55 Å, 4 Ga at 2.55 Å and 6 Ni at 2.95 Å. Mn has 8 Ni at 2.55 Å and 6 Ga at 2.95 Å. Ga has 8 Ni at 2.55 Å and 6 Mn at 2.95 Å.", "Formation energy: −0.197 eV per atom, from ferromagnetic fcc Ni (space group Fm-3m), α-Mn (space group I-43m, taken as ferrimagnetic, unlike the real metal) and α-Ga (space group Cmce).", "Magnetism: ferromagnetic, with a net moment of 4.11 μB per formula unit (μ₀M = 0.932 T). The moments within atomic spheres, whose radii are about 0.4 of each atom's shortest bond and so grow with it, are Ni 0.36, Mn 3.36, Ga −0.03 μB.", "This is the lowest state found from six collinear starts. On the structure relaxed from parallel spins, rougher runs with fewer k-points give the states these energies in meV per Mn, by the share of Mn–Mn pairs that are opposed: parallel, 0; 1/4 at 4.17 Å and half at 5.90 Å, +45; 2/3 at 4.17 Å and 1/3 at 5.90 Å, +55; half at 4.17 Å and all at 5.90 Å, +59. With each relaxed and with the full k-points, the best other state of short period lies 61 meV per Mn higher. An order that turns over less often, as with two layers up and two down, or unevenly, as with one spin in four, lies closer to parallel spins, at +45 meV per Mn in the rougher runs, but isn't counted as the best other state. At least one more order whose period is longer than the shortest in its direction lies closer too, and isn't counted either. The list leaves out further states, from +71 up.", "Band gap (BLYP): none, so it is a metal. The density of states at the Fermi level, averaged over about 0.1 eV, is 0.67 per eV per atom. Its spin polarisation is 30%, in favour of the minority spin."]}, "run_times": {"this_calculation": ["BLYP single point, 10 runs (spin-polarised): from 3 s (4 atoms, 9×9×9 k-mesh, light settings) to 36 s (16 atoms, 256 k-points, light settings) on 4 vCPUs, summing to 2.4 min.", "BLYP relaxation, 2 runs (4 atoms, spin-polarised): 30 s (16×16×16 k-mesh, 3 steps) and 36 s (9×9×9 k-mesh, 7 steps) on 4 vCPUs.", "BLYP relaxation (8 atoms, 864 k-points, spin-polarised, 4 steps): 30 s on 16 vCPUs (Intel Xeon).", "BLYP single point with band energies (4 atoms, 16×16×16 k-mesh, bands at 145 k-points, spin-polarised): 28 s on 4 vCPUs (Intel Xeon).", "Together these used 24 vCPU-minutes."]}}